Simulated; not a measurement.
{"formula": "NiAu3Zn", "space_group": "Cmcm", "property": "Mössbauer parameters", "of": {"nucleus": "197Au"}, "method": {"name": "r²SCAN", "program": "dft", "known_error": "Those of linear gold(I) were 11 to 38% too small, and those of square-planar gold(III) up to 1.9 mm/s off, most of all where the measured one is near zero."}, "notes": ["Spin–orbit coupling is left out, which can move the gradients at and beside Au. In our tests it moved some heavy elements' by next to nothing, and Bi's in Bi₂Se₃ by over half."], "values": {"sites": {"Au1": {"isomer_shift_mm_per_s": null, "quadrupole_splitting_mm_per_s": -0.72, "Vzz_1e21_V_per_m2": -6.77, "asymmetry": 0.13, "Vzz_axis": "along a"}, "Au2": {"isomer_shift_mm_per_s": null, "quadrupole_splitting_mm_per_s": 0.69, "Vzz_1e21_V_per_m2": 6.5, "asymmetry": 0.1, "Vzz_axis": "along b"}, "Au3": {"isomer_shift_mm_per_s": null, "quadrupole_splitting_mm_per_s": -0.63, "Vzz_1e21_V_per_m2": -5.81, "asymmetry": 0.4, "Vzz_axis": "along c"}}}, "structure": {"cell": {"a": 4.119, "b": 17.988, "c": 4.116}, "sites": [["Ni", "4c", 0, 0.1541, 0.25], ["Au", "4c", 0, 0.5598, 0.25], ["Au", "4c", 0, 0.7504, 0.25], ["Au", "4c", 0, 0.9416, 0.25], ["Zn", "4c", 0, 0.3463, 0.25]], "relaxed_in": "r²SCAN", "starting_structure": "a calculated one from the Alexandria database"}, "ground_state": {"method": "r²SCAN", "program": "dft", "energy_above_hull_meV_per_atom": 39, "magnetic_order": "none"}, "notes_on_the_results": {"notes": ["The parameters are for atoms at rest. Velocities are for the γ ray of 77.3 keV. The splitting has the sign of eQVzz, for the ground level's tabulated quadrupole moment Q of +547 mb (Stone, IAEA, INDC(NDS)-0833, 2021). A site's number counts its element's sites in the structure's order.", "At Au1 the isomer shift comes out as +0.89 mm/s.", "At Au2 the isomer shift comes out as +1.81 mm/s.", "At Au3 the isomer shift comes out as +0.65 mm/s.", "By Löwdin's projections in the DFT code, Au1's d orbitals hold 9.77 electrons, and dxy + dx²−y² − (dxz + dyz)/2 − dz² is +0.01, with z along the axis of Vzz; Au2's d orbitals hold 9.75 electrons, and dxy + dx²−y² − (dxz + dyz)/2 − dz² is 0.00, with z along the axis of Vzz; Au3's d orbitals hold 9.76 electrons, and dxy + dx²−y² − (dxz + dyz)/2 − dz² is 0.00, with z along the axis of Vzz. These counts move charge from anions to cations, so they compare only between sites with like neighbours, and to about 0.03 electron. A positive imbalance makes Vzz more positive, but uneven p orbitals, which aren't counted, often outweigh it.", "The isomer shift is against a source in Pt, from the density at the nucleus by a straight line that is fitted to the measured shifts of 12 sites. It misses those by nearly a fifth of their range, so the shift isn't given as a value."]}, "run_times": {"this_property": ["r²SCAN single point with electric field gradients (10 atoms, 2,720 k-points): 23 s on 16 vCPUs (Intel Xeon).", "r²SCAN single point with electric field gradients on a coarser k-mesh as a check (10 atoms, 1,404 k-points): 79 s on 4 vCPUs (Intel Xeon).", "r²SCAN single point (10 atoms, 576 k-points): 59 s on 4 vCPUs (AMD EPYC).", "Together these used 15 vCPU-minutes."]}}